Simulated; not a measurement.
{"what": "the Si 2p XPS line, atom by atom", "series": ["the Si 2p line in this stack, by the atom's bonds and depth, with typical atoms of the commonest and the most unlike bondings", "the core lines of nitrided SiO₂ on Si(110) and of stacks of the same bonding, by the channel's share of Ge", "the Si 2p line of a film, from that of the Si₀.₇₅Ge₀.₂₅ beside it, by the film", "the Si 2p line of Si in each bonding at an interface, from that of the Si₀.₇₅Ge₀.₂₅ there, by the stack"], "stack": "nitrided SiO₂ on strained Si₀.₇₅Ge₀.₂₅(110)", "model": "The clean cell has 235 atoms and is 10.9 × 11.5 Å in the plane. It repeats 19 Å of Si₀.₇₅Ge₀.₂₅ and 13 Å of amorphous SiO₂, with no vacuum. In the plane the Si₀.₇₅Ge₀.₂₅ has r²SCAN's lattice constant of Si (a = 5.444 Å). The alloy has its share of Ge in each plane, at random, but its atoms that bond to the film's anions are all Si, and so are those that bear H. Its band edges are those of a 16-atom cell, which in r²SCAN lay within 0.06 eV (about 10% of the gap) of the mean of six random 64-atom ones. The film is one small, fully bonded network of about 2.3 g/cm³, which stands in for the glass. It has five N atoms near interface 1 and three near interface 2, but its band edges and permittivity are taken as the pure oxide's. The channel's atoms with one, two and three bonds to O or N number 11, 0 and 0 at interface 1, and 10, 0 and 1 at interface 2. The cell has the bonds of a model of nitrided SiO₂ on Si(110). That is one of 48 networks that were annealed by switching bonds under a model of springs, with four H atoms on chosen sorts of site. The learned potential PET-MAD relaxed the lowest, and r²SCAN chose among eight for a low energy, a clean gap, a small field in the channel and a usual density. The cell was aged until 47 anneals and pushes with PET-MAD proposed nothing that r²SCAN put 0.01 eV lower. r²SCAN then relaxed its atoms and its period. A real interface has many local structures, and this is only one.", "method": "XPS binding energies by ΔSCF in VASP 6.6.1, with plane waves to 420 eV and PAW potentials, in the screened hybrid HSE06, the meta-GGA r²SCAN and the GGA PBEsol, each self-consistent. A binding energy is the total energy with one core electron taken from one atom, less the ground state's, with the atoms held. The valence electrons relax about the hole. The hole is spherical and has no spin, and the other core electrons are frozen, so there are no multiplets, spin–orbit splittings, satellites or widths. The structures were relaxed beforehand in our DFT code's HSE06. The runs have the one k-point (¼, ¼, ¼). The electron leaves the cell, and the hole's periodic images are removed by this study's own solution of Komsa and Pasquarello's model, with the layers' calculated optical permittivities. That leaves a lone hole at its nearest interface, with the thick layer on each side going on for ever, and with any layer of under 8.5 Å between them as it is. No layer has free carriers. The PAW files are Ge_d_GW, H, N, O and Si_GW. VASP's warning from BRMIX comes once, as a charged cell's run starts from neutral atoms' densities, and is harmless there. Where mixing didn't settle, a run went on by direct minimisation, and any error from FEXCP is that first try's.", "known_errors": "Against measurements, this study's HSE06 values (r²SCAN's at metals) were off on average by 0.32 eV (28.4%) in 55 shifts of atoms at interfaces or defects (with the right sign in 50 of the 51 of 0.3 eV or more), 0.33 eV (12.1%) in 16 shifts between layers (with the right sign in 16 of the 16 of 0.3 eV or more) and 0.42 eV (42% of a typical shift of 1 eV) in 38 lines counted from another element's or from a metal's Fermi level. Our marks are 25% with nine right signs in ten for each of the first two groups, and 0.5 eV for the third. By those, the first misses. Without GeO₂'s values, whose miss led us to change Ge's PAW file, the first group was 0.29 eV (26.6%) off, and the first misses. 49 more measured values have no calculated one. A measured peak's assignment to a bonding is itself often inferred, and some were measured on another shell, as Ga's and Ge's 3d. Of the shifts in the first two groups, Si's 36 were 0.20 eV (10.8%) off. As a test of the frozen core, HSE06's shifts between gas molecules were set against all-electron ΔSCF in PySCF: Si 2p was, on average over 5 shifts, 0.26 eV (12%) too large. In r²SCAN, a cell of twice the area moved six shifts in three clean stacks by up to 0.04 eV (4% of a shift of 1 eV), and a 4 × 4 mesh of k-points by up to 0.01. A shift between two layers includes this model's interface dipole. Its error can only be judged from the band offsets, which have the functional's own error too.", "conventions": "A shift is positive where the binding energy is higher, and counts from a layer's mean line in the clean stack: Si 2p from that of the Si₀.₇₅Ge₀.₂₅. A mean line is that of the layer's regular inner atoms, with their mean initial state and the mean screening of up to three of them. A shift's initial-state part is that of the core's Kohn–Sham level in the ground state, and its final-state part is the rest, which comes from how the hole is screened. Each binding energy is calculated as a difference from the same line in a gas, and put on an absolute scale by the measured Si 2p at 107.3 eV in SiH₄ (as given in Ozaki, arXiv:1607.05544, 2016). A shift uses no measured value. The valence edge of Si₀.₇₅Ge₀.₂₅ is its bulk's, at the layer's middle in the clean stack, in each functional's own bands, and a crystal's includes spin–orbit coupling. Its distance from this cell's last filled level is our DFT code's, with r²SCAN's for PBEsol. A measurement from the Fermi level is higher by that level's height over the edge. An IAO charge is an atom's charge in our DFT code's intrinsic atomic orbitals, in HSE06, without the hole. Atoms keep their numbers in the clean stack. A depth counts from the plane that divides two layers, which an interface's own atoms can lie on either side of. Both interfaces are strained Si₀.₇₅Ge₀.₂₅(110) under nitrided SiO₂.", "mean_lines": [{"line": "Si 2p", "layer": "Si₀.₇₅Ge₀.₂₅", "inner_atoms": 54, "of_which_a_hole_counts_in_the_mean": 1, "shift_eV": "the zero", "Si 2p binding energy from the valence edge of Si₀.₇₅Ge₀.₂₅, eV": {"HSE06": 99.38, "r²SCAN": 99.5, "PBEsol": 99.8}, "standard_deviation_of_their_initial_state_shifts_in_PBEsol_eV": 0.05, "slope_of_the_layer's_initial_state_shifts_along_z_in_PBEsol_eV_per_nm": 0.0, "part of the line that is screening by the other layers, in the continuum model, eV": 0.02}, {"line": "Si 2p", "layer": "amorphous SiO₂", "inner_atoms": 16, "of_which_a_hole_counts_in_the_mean": 3, "shift_eV": {"HSE06": 3.92, "r²SCAN": 4.04, "PBEsol": 3.66}, "Si 2p binding energy from the valence edge of Si₀.₇₅Ge₀.₂₅, eV": {"HSE06": 103.3, "r²SCAN": 103.54, "PBEsol": 103.46}, "standard_deviation_of_their_initial_state_shifts_in_PBEsol_eV": 0.16, "slope_of_the_layer's_initial_state_shifts_along_z_in_PBEsol_eV_per_nm": 0.06, "part of the line that is screening by the other layers, in the continuum model, eV": -0.22}], "atoms_with_a_hole": [{"atom": "Si83", "place": "6.5 Å into the Si₀.₇₅Ge₀.₂₅ from interface 1", "bonds_angstrom": {"Si73": 2.342, "Si75": 2.347, "Si67": 2.349, "Si93": 2.364}, "iao_charge": 0.0, "Si 2p shift, eV": {"HSE06": 0.0, "r²SCAN": -0.01, "PBEsol": -0.01}, "parts_of_PBEsol's_shift_eV": {"initial_state": -0.06, "final_state": 0.05}}, {"atom": "Si112", "place": "0.7 Å into the Si₀.₇₅Ge₀.₂₅ from interface 1", "bonds_angstrom": {"H121": 1.488, "Si109": 2.334, "Si119": 2.359, "Ge101": 2.379}, "iao_charge": 0.04, "Si 2p shift, eV": {"HSE06": -0.03, "r²SCAN": 0.0, "PBEsol": -0.06}, "parts_of_PBEsol's_shift_eV": {"initial_state": -0.38, "final_state": 0.32}}, {"atom": "Si152", "place": "4.8 Å into the amorphous SiO₂ from interface 1", "bonds_angstrom": {"O192": 1.619, "O209": 1.624, "O226": 1.626, "O217": 1.658}, "iao_charge": 1.84, "Si 2p shift, eV": {"HSE06": 4.01, "r²SCAN": 4.13, "PBEsol": 3.75}, "parts_of_PBEsol's_shift_eV": {"initial_state": 1.48, "final_state": 2.27}}, {"atom": "Si137", "place": "6.0 Å into the amorphous SiO₂ from interface 1", "bonds_angstrom": {"O169": 1.589, "O174": 1.607, "O201": 1.62, "O197": 1.622}, "iao_charge": 1.85, "Si 2p shift, eV": {"HSE06": 3.85, "r²SCAN": 3.97, "PBEsol": 3.6}, "parts_of_PBEsol's_shift_eV": {"initial_state": 1.22, "final_state": 2.38}}, {"atom": "Si159", "place": "6.2 Å into the amorphous SiO₂ from interface 2", "bonds_angstrom": {"O228": 1.598, "O235": 1.616, "O172": 1.623, "O234": 1.63}, "iao_charge": 1.85, "Si 2p shift, eV": {"HSE06": 3.92, "r²SCAN": 4.04, "PBEsol": 3.67}, "parts_of_PBEsol's_shift_eV": {"initial_state": 1.28, "final_state": 2.39}}, {"atom": "Si162", "place": "0.9 Å into the amorphous SiO₂ from interface 2", "bonds_angstrom": {"O208": 1.603, "O178": 1.609, "O170": 1.625, "N128": 1.72}, "iao_charge": 1.72, "Si 2p shift, eV": {"HSE06": 2.91, "r²SCAN": 3.01, "PBEsol": 2.65}, "parts_of_PBEsol's_shift_eV": {"initial_state": 1.01, "final_state": 1.64}}, {"atom": "Si160", "place": "0.8 Å into the amorphous SiO₂ from interface 2", "bonds_angstrom": {"O224": 1.605, "O180": 1.614, "N130": 1.686, "N129": 1.734}, "iao_charge": 1.67, "Si 2p shift, eV": {"HSE06": 2.44, "r²SCAN": 2.55, "PBEsol": 2.23}, "parts_of_PBEsol's_shift_eV": {"initial_state": 0.67, "final_state": 1.56}}, {"atom": "Si9", "place": "0.5 Å into the Si₀.₇₅Ge₀.₂₅ from interface 2", "bonds_angstrom": {"N128": 1.807, "Si8": 2.323, "Si7": 2.436, "Ge17": 2.55}, "iao_charge": 0.43, "Si 2p shift, eV": {"HSE06": 1.05, "r²SCAN": 1.03, "PBEsol": 0.92}, "parts_of_PBEsol's_shift_eV": {"initial_state": 0.74, "final_state": 0.18}}, {"atom": "Si5", "place": "0.9 Å into the Si₀.₇₅Ge₀.₂₅ from interface 2", "bonds_angstrom": {"Si2": 2.31, "Si6": 2.322, "Si140": 2.393, "Si16": 2.415}, "iao_charge": -0.19, "Si 2p shift, eV": {"HSE06": -0.18, "r²SCAN": -0.19, "PBEsol": -0.19}, "parts_of_PBEsol's_shift_eV": {"initial_state": -0.36, "final_state": 0.17}}, {"atom": "Si11", "place": "1.0 Å into the Si₀.₇₅Ge₀.₂₅ from interface 2", "bonds_angstrom": {"O208": 1.643, "Si22": 2.328, "Si12": 2.339, "Si6": 2.361}, "iao_charge": 0.53, "Si 2p shift, eV": {"HSE06": 0.82, "r²SCAN": 0.83, "PBEsol": 0.72}, "parts_of_PBEsol's_shift_eV": {"initial_state": 0.27, "final_state": 0.45}}, {"atom": "Si3", "place": "1.1 Å into the Si₀.₇₅Ge₀.₂₅ from interface 2", "bonds_angstrom": {"N130": 1.711, "Si1": 2.346, "Si14": 2.356, "Si4": 2.361}, "iao_charge": 0.4, "Si 2p shift, eV": {"HSE06": 0.27, "r²SCAN": 0.29, "PBEsol": 0.22}, "parts_of_PBEsol's_shift_eV": {"initial_state": -0.17, "final_state": 0.39}}, {"atom": "Si21", "place": "2.8 Å into the Si₀.₇₅Ge₀.₂₅ from interface 2", "bonds_angstrom": {"Si23": 2.325, "Si10": 2.343, "Si33": 2.365, "Ge17": 2.426}, "iao_charge": -0.05, "Si 2p shift, eV": {"HSE06": -0.02, "r²SCAN": -0.03, "PBEsol": -0.04}, "parts_of_PBEsol's_shift_eV": {"initial_state": -0.1, "final_state": 0.06}}, {"atom": "Si60", "place": "8.7 Å into the Si₀.₇₅Ge₀.₂₅ from interface 2", "bonds_angstrom": {"Si68": 2.348, "Si59": 2.35, "Si48": 2.359, "Ge58": 2.385}, "iao_charge": 0.02, "Si 2p shift, eV": {"HSE06": 0.03, "r²SCAN": 0.03, "PBEsol": 0.03}, "parts_of_PBEsol's_shift_eV": {"initial_state": 0.02, "final_state": 0.01}}, {"atom": "Si49", "place": "8.7 Å into the Si₀.₇₅Ge₀.₂₅ from interface 2", "bonds_angstrom": {"Si51": 2.328, "Si71": 2.339, "Ge37": 2.381, "Ge55": 2.384}, "iao_charge": 0.04, "Si 2p shift, eV": {"HSE06": 0.0, "r²SCAN": 0.01, "PBEsol": 0.0}, "parts_of_PBEsol's_shift_eV": {"initial_state": 0.0, "final_state": 0.0}}], "agreement_of_the_functionals_on_those_shifts": {"margin": 0.1, "all methods": {"on_each_atom's_sign": {"agree": 9, "disagree": 0, "too_close_to_tell": 5}, "on_each_pair's_order": {"agree": 79, "disagree": 0, "too_close_to_tell": 12}}, "r²SCAN against HSE06": {"on_each_atom's_sign": {"agree": 9, "disagree": 0, "too_close_to_tell": 5}, "on_each_pair's_order": {"agree": 79, "disagree": 0, "too_close_to_tell": 12}, "mean_difference": 0.0421, "mean_absolute_difference_as_percent_of_the_mean_size": 3.5, "mean_absolute_difference_in_changes_between_atoms_as_percent_of_their_mean_size": 3.5}, "PBEsol against HSE06": {"on_each_atom's_sign": {"agree": 9, "disagree": 0, "too_close_to_tell": 5}, "on_each_pair's_order": {"agree": 79, "disagree": 0, "too_close_to_tell": 12}, "mean_difference": -0.113, "mean_absolute_difference_as_percent_of_the_mean_size": 8.1, "mean_absolute_difference_in_changes_between_atoms_as_percent_of_their_mean_size": 6.7}}, "PBEsol's initial-state shifts of all the Si atoms, with no hole": [{"layer": "Si₀.₇₅Ge₀.₂₅", "bonded_to": "three Ge and one Si", "atoms": 1, "mean_eV": 0.08}, {"layer": "Si₀.₇₅Ge₀.₂₅", "bonded_to": "two Ge and two Si", "atoms": 21, "mean_eV": -0.01, "range_eV": [-0.2, 0.12]}, {"layer": "Si₀.₇₅Ge₀.₂₅", "bonded_to": "two Si, one Ge and one H", "atoms": 2, "mean_eV": -0.32, "range_eV": [-0.38, -0.27]}, {"layer": "Si₀.₇₅Ge₀.₂₅", "bonded_to": "two Si, one Ge and one N", "atoms": 2, "mean_eV": 0.38, "range_eV": [0.01, 0.74]}, {"layer": "Si₀.₇₅Ge₀.₂₅", "bonded_to": "two Si, one Ge and one O", "atoms": 2, "mean_eV": 0.11, "range_eV": [0.09, 0.12]}, {"layer": "Si₀.₇₅Ge₀.₂₅", "bonded_to": "three Si and one Ge", "atoms": 31, "mean_eV": -0.01, "range_eV": [-0.19, 0.15]}, {"layer": "Si₀.₇₅Ge₀.₂₅", "bonded_to": "three Si and one N", "atoms": 3, "mean_eV": 0.17, "range_eV": [-0.17, 0.46]}, {"layer": "Si₀.₇₅Ge₀.₂₅", "bonded_to": "three O and one Si", "atoms": 1, "mean_eV": 1.08}, {"layer": "Si₀.₇₅Ge₀.₂₅", "bonded_to": "three Si and one O", "atoms": 14, "mean_eV": 0.27, "range_eV": [-0.09, 0.46]}, {"layer": "Si₀.₇₅Ge₀.₂₅", "bonded_to": "four Si", "atoms": 20, "mean_eV": -0.09, "range_eV": [-0.36, 0.22]}, {"layer": "amorphous SiO₂", "bonded_to": "three O and one H", "atoms": 1, "mean_eV": 0.65}, {"layer": "amorphous SiO₂", "bonded_to": "two N and two O", "atoms": 4, "mean_eV": 1.02, "range_eV": [0.67, 1.21]}, {"layer": "amorphous SiO₂", "bonded_to": "three O and one N", "atoms": 10, "mean_eV": 1.17, "range_eV": [1.01, 1.31]}, {"layer": "amorphous SiO₂", "bonded_to": "four O", "atoms": 19, "mean_eV": 1.31, "range_eV": [0.98, 1.67]}], "median minutes for one hole on 32 CPUs, with each functional starting from the last one's orbitals": {"PBEsol": 4.8, "r²SCAN": 5.8, "HSE06": 29.0}, "run_times": ["single points of the ground state in VASP, in PBEsol, then r²SCAN, then HSE06 (235 atoms): 2,572 s on 32 vCPUs (AMD EPYC).", "single points with a core hole in VASP, in PBEsol, then r²SCAN, then HSE06, 14 runs (235 atoms): 1,578 to 2,961 s each on 32 vCPUs (AMD EPYC)."]}